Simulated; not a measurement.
{"formula": "YCu4Al", "space_group": "Cmmm", "property": "relaxed structure and formation energy", "method": {"name": "r²SCAN", "program": "dft", "known_error": "On alloys and other crystals with few anions or none in our tests, it missed measured formation enthalpies by 0.05 eV per atom and volumes by 1.5% on average. Its competing phases and elements may have used any of our builds. Put on one zero, their energies agreed within 0.13 meV per atom in nine of ten, but about one magnetic run in fifty ended in another state."}, "notes": ["A learned potential took the relaxation's first steps, and DFT finished it. No distortion of lower symmetry was looked for, except any that an order of spins or orbitals brings, so the crystal may be unstable against one.", "The hull is built from a list of measured and predicted phases of these elements, in the same method. Most of those were relaxed by a learned potential and then loosely by DFT, which in a few left the potential's cell as it was.", "In our tests the cohesive energies of 22 transition metals missed by 0.4 eV per atom on average, and a compound carries its elements' errors in proportion.", "The states at the Fermi level are averaged over about 0.1 eV.", "A label such as Cu1 counts that element's sites, in the structure's order.", "The formation energy is relative to hcp Y (ferromagnetic in r²SCAN, unlike the real metal; the moments lower that metal by about 40 meV per Y atom), fcc Cu and fcc Al."], "caution": "Some of these results are doubtful; see the notes after them.", "values": {"formation_energy_eV_per_atom": -0.332, "energy_above_hull_meV_per_atom": 0, "cohesive_energy_eV_per_atom": 4.21, "band_gap_eV": 0.0, "states_at_fermi_level_per_eV_per_atom": 0.46, "unenhanced_sommerfeld_coefficient_mJ_per_K2_per_mol_of_atoms": 1.09, "density_g_per_cm3": 6.8, "volume_Å3_per_atom": 15.07, "magnetic_order": "none", "dimensions_of_bonding": 3, "is_polar": false, "nearest_neighbours_Å": {"Cu–Al": 2.51, "Y–Cu": 2.88}, "neighbours": {"Y": "14 Cu (2 at 2.88, 4 at 2.92 and 8 at 3.24 Å) and 4 Al at 3.27 Å", "Cu1": "2 Al at 2.51 Å, 6 Cu (4 at 2.52 and 2 at 2.54 Å) and 4 Y at 3.24 Å [icosahedron]", "Cu2": "2 Al at 2.52 Å, 7 Cu (4 at 2.52, 1 at 2.90 and 2 at 2.91 Å) and 3 Y (1 at 2.88 and 2 at 2.92 Å)", "Al": "8 Cu (4 at 2.51 and 4 at 2.52 Å) and 4 Y at 3.27 Å [icosahedron]"}, "lowest_mixture_of_other_formulas": [{"formula": "Y2Cu7Al3", "space_group": "P2/m", "share_of_atoms": 0.667, "formation_energy_eV_per_atom": -0.389, "structure_is_by_analogy": true}, {"formula": "YCu5", "space_group": "P6/mmm", "share_of_atoms": 0.333, "formation_energy_eV_per_atom": -0.194, "structure_is_from": "the Materials Project"}], "energy_above_that_mixture_meV_per_atom": -9}, "structure": {"cell": {"a": 5.076, "b": 8.654, "c": 4.117}, "sites": [["Y", "2a", 0, 0, 0], ["Cu", "4f", 0.25, 0.25, 0.5], ["Cu", "4i", 0, 0.3326, 0], ["Al", "2c", 0.5, 0, 0.5]], "relaxed_in": "r²SCAN", "before_relaxation": {"source": "a calculated one, made by putting other elements into a structure from the Materials Project or the Crystallography Open Database and relaxing it with the learned potential PET-OMat", "space_group": "Cmmm", "cell": {"a": 5.124, "b": 8.706, "c": 4.134}, "sites": [["Y", "2a", 0, 0, 0], ["Cu", "4f", 0.25, 0.25, 0.5], ["Cu", "4i", 0, 0.3348, 0], ["Al", "2c", 0.5, 0, 0.5]]}}, "notes_on_the_results": {"notes": ["Learned potentials relaxed some other structures of this formula and put them higher, and DFT didn't calculate them, so one may still be lower. The nearest is in space group F-43m, and is estimated to lie about 50 meV per atom higher.", "The relaxed crystal is itself among the listed phases, one built by analogy with a form of CeCu₄Al.", "No lower state came from starting with parallel spins."]}, "run_times": {"relaxation_and_ground_state": ["The learned potential PET-MAD, first guess at the structure, which DFT may not use (6 atoms): 13 s on 4 vCPUs (AMD EPYC).", "r²SCAN single point, 5 runs (6 atoms): from 5 s (96 k-points, spin-polarised) to 26 s (360 k-points, spin-polarised, light settings) on 4 vCPUs, summing to 60 s.", "r²SCAN relaxation (6 atoms, 420 k-points, 5 steps): 9 s on 4 vCPUs (Intel Xeon 6975P-C).", "r²SCAN single point with band energies (6 atoms, 504 k-points, bands at 393 k-points): 13 s on 4 vCPUs (Intel Xeon 6975P-C).", "Together these used 6.3 vCPU-minutes."]}}